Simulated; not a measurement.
{"formula": "Na3InS3", "space_group": "C2/c", "property": "band gap", "method": {"name": "HSE06, without phonons or spin–orbit coupling, but for the values that name the coupling", "program": "our DFT code", "known_error": "In our tests on 150 semiconductors to which it gave 1 to 4 eV, HSE06 missed the measured gap by 0.3 eV on average, and was up to about 1 eV too narrow in ionic ones."}, "caution": "The crystal's structure or ground state is in some doubt; see the notes after the results.", "values": {"band_gap_eV": 3.36, "gap_type": "direct", "valence_top_at": "Γ", "conduction_bottom_at": "Γ", "least_direct_gap_eV": 3.36, "band_gap_with_spin_orbit_eV": 3.35}, "structure": {"cell": {"a": 15.806, "b": 13.432, "c": 7.34, "beta": 117.96}, "sites": [["Na", "4e", 0, 0.0635, 0.25], ["Na", "4e", 0, 0.7764, 0.25], ["Na", "8f", 0.0931, 0.4186, 0.046], ["Na", "8f", 0.2028, 0.0665, 0.0911], ["In", "8f", 0.1727, 0.2443, 0.598], ["S", "8f", 0.1061, 0.3895, 0.6836], ["S", "8f", 0.1166, 0.0889, 0.6751], ["S", "8f", 0.1468, 0.2352, 0.2333]], "relaxed_in": "r²SCAN+rVV10", "starting_structure": "a measured one from the Crystallography Open Database"}, "ground_state": {"method": "r²SCAN+rVV10", "program": "our DFT code", "energy_above_hull_meV_per_atom": 17, "band_gap_eV": 2.79, "magnetic_order": "none"}, "notes_on_the_results": {"notes": ["The gap with spin–orbit coupling is HSE06's, less the 0.01 eV that the coupling takes from the gap in r²SCAN on this structure.", "The remaining notes are on the crystal's structure and ground state.", "Only estimates put some other structures of this formula higher, so one may still be lower. They rest partly on a stored DFT result in ABINIT's r²SCAN, shifted by a fit to the scale of our DFT code's r²SCAN+rVV10, and partly on a structure that a learned potential relaxed, and DFT didn't."]}, "run_times": {"this_property": ["Our DFT code, HSE06 single point with band energies (28 atoms, 18 k-points, bands at 4 k-points): 52 s on 32 vCPUs (AMD EPYC).", "Our DFT code, r²SCAN single point (28 atoms, 18 k-points): 21 s on 4 vCPUs (AMD EPYC).", "Our DFT code, r²SCAN single point (28 atoms, 75 k-points): 13 s on 16 vCPUs (AMD EPYC).", "Our DFT code, r²SCAN single point with band energies, 2 runs (28 atoms, 18 k-points): 6 s (bands at 5 k-points) and 20 s (bands at 62 k-points) on 16 vCPUs (AMD EPYC).", "Our DFT code, r²SCAN+SOC single point with band energies (28 atoms, 18 k-points, with a search for the band edges over many further k-points): 33 s on 16 vCPUs (AMD EPYC).", "Together these used 48 vCPU-minutes.", "Of these, the runs added for a study of the band edges with spin–orbit coupling (methods run: r²SCAN, r²SCAN+SOC) used 21 vCPU-minutes.", "A calculation may also rest on runs that weren't added for it."]}}